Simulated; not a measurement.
{"formula": "Co6GaB2", "space_group": "Immm", "property": "magnetocrystalline anisotropy and orbital moments", "method": {"name": "r²SCAN with spin–orbit coupling, in the projected form, by second variation, summed by tetrahedra, without the spins' canting", "program": "dft", "known_error": "On 20 ferromagnetic metals in our tests, given their measured structures and orders, it had the measured easy direction for 16 and the anisotropy constant within a factor of two for 10, but another order can reverse its sign. r²SCAN has no unique form for spins that can tilt. On 60 random magnets with small cells, in the DFT code but with smearing, older PAW data and coarser k-meshes, the spin–orbit part in its multicollinear form, which we trust less, differed from the projected form's by a median of 21%, and had the other sign for 6."}, "notes": ["The anisotropy field is 2K/M, the magnetic hardness is √(K/μ₀M²), and the bound on the energy product is for a coercivity as large as that field.", "The anisotropy is for 0 K, and includes the dipolar energy. We haven't tested the orbital moments against measurements.", "An element's sites are numbered as they come in the structure.", "The remaining notes are on the crystal's structure and ground state.", "r²SCAN puts the magnetic metals Cr, Fe and Co too low in energy beside many of their compounds, so one that has been made can seem unstable, most of all where that element is among its competing phases.", "r²SCAN can give a metal moments that are too large, or that the real one lacks, and can choose the wrong order."], "values": {"anisotropy_constant_MJ_per_m3": 0.25, "anisotropy_energy_meV_per_magnetic_atom": 0.022, "easy_axis": "c", "hard_axis": "b", "direction_is_clear_of_the_k_point_error": true, "anisotropy_field_T": 0.63, "magnetic_hardness_parameter": 0.56, "bound_on_the_energy_product_kJ_per_m3": 198, "spin_magnetisation_T": 1.0, "orbital_moments_μB": {"spins along c": {"Co1": 0.073, "Co2": 0.055, "Co3": 0.039}, "spins along a": {"Co1": 0.049, "Co2": 0.057, "Co3": 0.056}}}, "structure": {"cell": {"a": 6.686, "b": 6.849, "c": 7.565}, "sites": [["Co", "8l", 0, 0.2074, 0.2403], ["Co", "8m", 0.3027, 0, 0.3182], ["Co", "8n", 0.2956, 0.1917, 0], ["Ga", "2a", 0, 0, 0], ["Ga", "2c", 0.5, 0.5, 0], ["B", "4g", 0, 0.3532, 0], ["B", "4j", 0.5, 0, 0.1179]], "relaxed_in": "r²SCAN", "starting_structure": "a calculated one from the Alexandria database"}, "ground_state": {"method": "r²SCAN", "program": "dft", "energy_above_hull_meV_per_atom": 75, "magnetic_order": "ferromagnetic"}, "notes_on_the_results": {"notes": ["Spin–orbit coupling is added to the collinear state by second variation. In r²SCAN the spin moments within atomic spheres are Co1 1.41, Co2 1.36, Co3 1.25, Ga1 −0.06, Ga2 −0.05, B1 −0.06, B2 −0.05 μB.", "The easiest direction is c. Spins along a cost 0.0224 meV per magnetic atom more, and along b, the hardest, 0.0898. The barrier between the first two is K = 0.248 MJ/m³, to within about 0.032 from the k-points and how they are summed.", "In meV per magnetic atom, the energy along a less that along c is made of +0.0304 from spin–orbit coupling in second variation with smearing, −0.0057 from removing the smearing and −0.0024 from the dipolar fields between the atoms (without a sample's shape). Half the change in each element's spin–orbit energy is Co +0.0343, Ga −0.0040, B +0.0001. That splits what two elements cause together equally between them, and would add up to the first part if second order were exact.", "Orbital moments are means over a site's atoms, projected on orthogonalised (Löwdin) atomic orbitals, in second variation, and positive where parallel to the atom's spin.", "The dipolar part is summed over the spin density of the run without spin–orbit coupling. It leaves out each atom's field on itself, taking an atom to be all the points that lie nearest to it. With touching spheres as the atoms, it would be −0.0022 meV per magnetic atom, in place of −0.0024.", "In its projected form, r²SCAN sees the spin density only along the direction that is being tested, so a tilt of the spins away from that direction has no exchange field. Symmetry lets the spins cant when they lie along some of these directions. The projected form leaves out the energy of that canting, which can exceed the whole anisotropy, and reverse its sign.", "The finest k-mesh has 1,728 points. The directions' energies are summed on it by tetrahedra, which have no smearing but converge more slowly with the k-mesh. The density, the spin and orbital moments and the elements' shares have a Gaussian smearing of 0.1 eV. The PAW data and the cutoff, of 561 eV, are the defaults of the DFT code."]}, "run_times": {"this_property": ["r²SCAN single point (18 atoms, 6×6×6 k-mesh, spin-polarised): 50 s on 8 vCPUs (Intel Xeon).", "NumPy and SciPy, dipolar sum over the spin density: 13 s on 8 vCPUs (Intel Xeon).", "r²SCAN single point with force-theorem magnetic anisotropy, continued from the converged state (18 atoms, 6×6×6 k-mesh, 12×12×12 k-mesh for the non-self-consistent bands, spin-polarised): 11 min on 8 vCPUs (Intel Xeon).", "Together these used 99 vCPU-minutes."]}}